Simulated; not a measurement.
{"formula": "CsAsOF4", "space_group": "P2_1/c", "property": "band gap under pressure", "method": {"name": "r²SCAN, from cells of slightly less and more volume with the shape and atoms relaxed, at 0 K", "program": "dft", "known_error": "In our tests of r²SCAN on nine mostly stiff crystals without moments, the gap's dE/d ln V was on average 1.0 eV from the measured one and its dE/dP 7 meV per GPa, though a soft crystal's error per GPa can be many times that."}, "notes": ["The remaining notes are on the crystal's structure and ground state.", "The gap of a halide in r²SCAN is typically 25 to 35% too narrow, by our tests."], "caution": "Some of these results are doubtful; see the notes after them.", "values": {"gap_slope_with_pressure_meV_per_GPa": 50.6, "gap_slope_with_log_volume_eV": -0.91, "least_direct_gap_slope_with_log_volume_eV": -1.34, "hydrostatic_bulk_modulus_GPa": 18.0}, "structure": {"cell": {"a": 5.179, "b": 6.489, "c": 14.145, "beta": 96.16}, "sites": [["Cs", "4e", 0.0984, 0.1216, 0.1558], ["As", "4e", 0.4662, 0.609, 0.0779], ["O", "4e", 0.2968, 0.0869, 0.5053], ["F", "4e", 0.2238, 0.6168, 0.1563], ["F", "4e", 0.3009, 0.685, 0.5159], ["F", "4e", 0.3543, 0.2022, 0.854], ["F", "4e", 0.376, 0.5764, 0.8426]], "relaxed_in": "r²SCAN", "starting_structure": "a calculated one from the Materials Project"}, "ground_state": {"method": "r²SCAN", "program": "dft", "energy_above_hull_meV_per_atom": 0, "band_gap_eV": 5.05, "magnetic_order": "none"}, "notes_on_the_results": {"notes": ["With 2% less and more volume (steps of 0.02 in ln V), and the shape and atoms relaxed, the pressure changes by +0.39 and −0.33 GPa, which is a bulk modulus of 18.0 GPa. Each 1% of volume changes a by 0.45%, b by 0.35% and c by 0.22%, and the angles too.", "The r²SCAN gap changes by +20 meV when squeezed and by −16 meV when stretched, so dE/d ln V is −0.91 eV and dE/dP is 50.6 meV per GPa.", "The least direct gap changes by +29 meV when squeezed and by −25 meV when stretched, so its dE/d ln V is −1.34 eV and its dE/dP is 74.1 meV per GPa.", "A slope of under 1 eV in the volume is within the method's error, so even its sign is unsure."]}, "run_times": {"this_property": ["r²SCAN relaxation in a fixed cell, 9 runs (28 atoms, 80 k-points): from 19 s (2 steps) to 44 s (5 steps) on 16 vCPUs (AMD EPYC), summing to 4.3 min.", "r²SCAN single point with band energies, 3 runs (28 atoms, 24 k-points): from 10 s (bands at 28 k-points) to 16 s (bands at 40 k-points) on 16 vCPUs (AMD EPYC), summing to 40 s.", "Together these used 80 vCPU-minutes."]}}